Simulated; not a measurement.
{"formula": "WMoTe4", "space_group": "Cmm2", "property": "effective masses", "method": {"name": "r²SCAN+rVV10 without spin–orbit coupling or phonons, as the bare bands' conductivity masses, averaged over each edge's carriers at 300 K", "program": "The DFT code and BoltzTraP2 26.3.1", "known_error": "In our tests against HSE06 with spin–orbit coupling, r²SCAN's mean masses were 8% off for the electrons of 12 semiconductors and 13% off for the holes of nine, which were mostly too light."}, "notes": ["The layers lie in the ac plane.", "A carrier's mass is the harmonic mean over directions.", "The distance to the next band is the least at one k-point, among the states within 0.1 eV of the edge.", "Spin–orbit coupling on its heavy atoms can change the masses markedly.", "Coordinates of k are in the reciprocal axes of the conventional cell.", "The remaining notes are on the crystal's structure and ground state.", "Without spin–orbit coupling, a narrow gap in r²SCAN+rVV10 of a compound of Sb, Te, Hg or Tl can be too wide as well as too narrow.", "With spin–orbit coupling a gap in r²SCAN+rVV10 is usually too narrow, so it needn't be nearer the real one than the gap without."], "caution": "Some of these results are doubtful; see the notes after them.", "structure": {"cell": {"a": 3.553, "b": 14.522, "c": 6.121}, "sites": [["W", "2a", 0, 0, 0], ["Mo", "2b", 0, 0.5, 0.4983], ["Te", "4e", 0, 0.1238, 0.3332], ["Te", "4e", 0, 0.3766, 0.8327]], "relaxed_in": "r²SCAN+rVV10", "starting_structure": "a calculated one from the Open Quantum Materials Database"}, "values": {"electron_mass_mₑ": 0.73, "electron_masses_by_direction_mₑ": {"along b": 0.65, "along c": 0.77, "along a": 0.8}, "electron_mass_within_layers_mₑ": 0.78, "electron_density_of_states_mass_mₑ": 1.8, "effective_density_of_conduction_states_at_300_K_per_cm3": 6.3e+19, "conduction_bottom_at": "near k = (0.21, 0, 0.43)", "distance_to_the_next_conduction_band_eV": 0.04, "hole_mass_mₑ": 1.1, "hole_masses_by_direction_mₑ": {"along c": 0.87, "along a": 0.93, "along b": 2.2}, "hole_mass_within_layers_mₑ": 0.9, "hole_density_of_states_mass_mₑ": 2.2, "effective_density_of_valence_states_at_300_K_per_cm3": 8.1e+19, "valence_top_at": "zone-boundary point k = (0, 1, 0)", "distance_to_the_next_valence_band_eV": 0.26}, "ground_state": {"method": "r²SCAN+rVV10", "program": "dft", "energy_above_hull_meV_per_atom": 25, "magnetic_order": "none"}, "notes_on_the_results": {"notes": ["HSE06 puts the valence top near k = (0.32, 1, 0), so the holes' masses may differ from these.", "The remaining notes are on the crystal's structure and ground state.", "Another structure of this formula, one from Alexandria in space group Cm, lies 16 meV per atom below the crystal."]}, "run_times": {"this_property": ["r²SCAN+rVV10 single point with band energies, 3 runs (6 atoms, 60 k-points): from 7 s (bands at 1 k-point) to 18 s (bands at 80 k-points) on 4 vCPUs (AMD EPYC), summing to 38 s.", "r²SCAN+rVV10 single point with band energies, 4 runs (6 atoms, 60 k-points): from 7 s (bands at 250 k-points) to 13 s (bands at 320 k-points) on 16 vCPUs (AMD EPYC), summing to 45 s.", "BoltzTraP2, band interpolation and Boltzmann transport (6 atoms, 4 bands, 610 irreducible k-points): 29 s on 4 vCPUs (Intel Xeon).", "Together these used 16 vCPU-minutes."]}}